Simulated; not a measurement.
{"material": "amorphous Si₅₀Ge₂₂Ti₂₂Ba₆ oxide", "family": "optical oxide films and glasses", "design": {"base": "Si", "second": "Ge", "second_percent": 22, "third": "Ba", "third_percent": 6, "fourth": "Ti", "fourth_percent": 22}, "nominal_atomic_percent": {"Ba": 2.04, "Ge": 7.48, "O": 65.99, "Si": 17.01, "Ti": 7.48}, "method": "One cell of this glass, which learned potentials quenched from the melt and DFT then relaxed. One cell's values scatter about the glass's. Springs kept the hot anions from pairing. So fast a quench leaves more disorder than a real glass has, and the composition may really crystallise or unmix. VASP then calculated the cells in r²SCAN+rVV10 at one k-point, without spin. A learned potential proposes how the ions follow a strain or a field, and directions in which it slides are pinned. That can leave one cell's modulus a fifth too high. The moduli are Voigt's averages, an upper bound. Neighbours are counted within 1.32 times the cation's usual distance to its three nearest anions, and their means are over the cations. The mean bond length averages each kind of bond's median. The formation energy is from the elements' crystals and molecules, with no correction. The electrons' responses are plain r²SCAN's. The spectrum is of independent electrons on a finer mesh, with the empty bands raised by HSE06's shift. Tauc's line is fitted where α is 30,000 to 200,000 per cm, and no gap is given where it ends well below the cells' lowest transitions. The index is at 633 nm, from ε∞ in a finite field, with that spectrum's dispersion.", "check_against_measurements": {"summary": "Against measurements on dense films and bulk glasses of oxides and oxynitrides, this method's mean error, and its root-mean-square error in a change, were: density 1% low and 5% (45 cases); Young's modulus 18% low and 21% (29 cases); index 1% high and 3% (34 cases); dielectric constant κ 3% low and 37% (76 cases); Tauc gap 13% low and 23% (31 cases, and 1 with no value). Over amorphous materials of all sorts, they were 1% high and 2% for 50 bond lengths, and 1% high and 13% for 53 coordination numbers. No formation energy or thermal conductivity was compared.", "properties": {"density": {"bar": "met", "least_change_taken_as_resolved": "12%"}, "Young's modulus": {"bar": "missed, with an error in a change of 21% (23% among films), against a bar of 11% and 64% for predicting no change", "least_change_taken_as_resolved": "26%"}, "refractive index": {"bar": "missed, with an error in a change of 4.1% among films, against a bar of 3.5% and 19% for predicting no change", "least_change_taken_as_resolved": "7%"}, "dielectric constant κ": {"bar": "missed, with an error in a change of 37% (45% among films), against a bar of 15% and 90% for predicting no change", "least_change_taken_as_resolved": "57%"}, "Tauc gap": {"bar": "missed, with an error in a change of 23%, against a bar of 9% and 39% for predicting no change", "least_change_taken_as_resolved": "26%"}, "mean bond length": {"bar": "missed, with an error in a change of 2.7% among films, against a bar of 2% and 22% for predicting no change", "least_change_taken_as_resolved": "4%"}, "mean coordination number": {"bar": "missed, with an error in a change of 13% (15% among films), against a bar of 10% and 69% for predicting no change", "least_change_taken_as_resolved": "17%"}}}, "atoms_in_the_cell": {"Ba": 2, "Ge": 7, "O": 66, "Si": 17, "Ti": 8}, "density_g_per_cm3": 2.88, "mean_coordination": 4.441, "mean_bond_length_angstrom": 1.845, "formation_energy_ev_per_atom": -2.787, "static_dielectric_constant": 6.39, "refractive_index": 1.647, "tauc_gap_ev": 5.059, "electronic_dielectric_constant": 2.647, "hse06_gap_between_levels_at_gamma_ev": 4.248, "failures": ["It gave no elastic constants. They came out unstable, which this method's noise can cause."], "structure_from_the_learned_potential": {"cubic_cell_side_angstrom": 11.563, "positions_angstrom": {"Ba": [[6.991, 11.533, 7.346], [1.164, 2.394, 10.344]], "Ge": [[5.827, 2.253, 11.43], [11.14, 5.158, 1.082], [7.427, 0.962, 1.871], [9.511, 8.505, 6.382], [5.515, 10.713, 10.376], [0.924, 8.049, 1.407], [3.238, 9.952, 8.471]], "O": [[4.83, 3.405, 6.428], [3.469, 6.148, 7.151], [10.027, 10.718, 2.65], [4.477, 5.642, 9.673], [9.883, 2.972, 4.53], [9.022, 10.047, 11.345], [4.069, 8.727, 7.345], [6.09, 6.121, 5.191], [8.632, 7.662, 10.181], [0.952, 5.83, 7.536], [10.669, 5.247, 2.789], [11.026, 9.677, 9.421], [10.119, 9.252, 4.918], [9.243, 1.567, 6.713], [4.368, 1.608, 4.614], [8.981, 9.693, 7.59], [4.753, 10.804, 5.788], [6.815, 9.586, 10.038], [2.269, 4.025, 6.223], [7.311, 8.443, 0.852], [0.845, 6.412, 0.914], [3.625, 8.585, 4.733], [1.898, 6.32, 5.001], [5.884, 1.753, 1.497], [7.255, 3.202, 11.174], [10.844, 7.737, 7.124], [2.97, 1.586, 6.942], [0.026, 0.018, 11.454], [3.367, 3.507, 8.615], [1.796, 11.482, 4.723], [6.123, 8.694, 5.794], [6.858, 1.985, 5.657], [6.116, 0.771, 10.483], [11.245, 10.809, 7.047], [8.019, 5.201, 9.712], [8.272, 7.316, 6.156], [8.143, 5.078, 4.02], [6.851, 10.867, 1.842], [3.64, 8.365, 9.631], [6.017, 5.889, 2.557], [9.561, 0.298, 8.881], [11.113, 2.48, 8.565], [6.118, 6.919, 7.709], [4.407, 3.166, 10.932], [1.228, 8.406, 3.058], [8.437, 2.643, 8.87], [6.041, 3.632, 8.94], [10.353, 5.353, 6.088], [8.051, 9.122, 3.365], [2.107, 8.82, 0.203], [5.52, 8.735, 2.704], [3.22, 6.943, 3.022], [2.447, 10.629, 7.025], [4.346, 7.388, 0.436], [7.927, 1.804, 3.246], [10.293, 5.933, 8.875], [4.707, 10.89, 8.816], [2.081, 10.502, 9.689], [8.863, 0.925, 0.841], [1.308, 8.65, 5.423], [4.421, 10.036, 11.537], [11.306, 9.118, 0.667], [9.862, 5.804, 0.005], [5.799, 3.778, 4.005], [0.172, 3.689, 0.52], [8.594, 11.348, 4.819]], "Si": [[3.648, 8.608, 11.266], [9.728, 1.848, 8.233], [2.097, 5.621, 6.417], [2.25, 7.756, 4.239], [9.268, 6.152, 10.119], [3.35, 3.14, 7.015], [4.581, 9.202, 5.826], [6.548, 5.2, 3.914], [7.521, 3.691, 9.642], [7.974, 8.882, 10.998], [10.256, 10.526, 8.277], [6.67, 7.217, 6.201], [5.487, 2.676, 5.122], [10.932, 6.128, 7.391], [9.188, 10.152, 3.912], [6.937, 9.296, 2.203], [4.592, 4.045, 9.538]], "Ti": [[4.443, 6.957, 8.374], [1.0, 10.285, 5.878], [3.311, 0.441, 5.563], [8.614, 1.686, 4.949], [10.018, 11.089, 0.847], [0.631, 10.018, 10.757], [9.884, 4.73, 4.359], [4.755, 7.153, 2.223]]}}, "structure_relaxed_by_dft": {"cubic_cell_side_angstrom": 11.589, "positions_angstrom": {"Ba": [[7.036, 11.483, 7.378], [1.238, 2.344, 10.38]], "Ge": [[5.829, 2.288, 11.455], [11.195, 5.173, 1.054], [7.376, 0.919, 1.848], [9.532, 8.469, 6.379], [5.552, 10.741, 10.442], [0.923, 8.094, 1.418], [3.261, 9.983, 8.535]], "O": [[4.869, 3.439, 6.418], [3.463, 6.184, 7.153], [10.004, 10.754, 2.678], [4.438, 5.669, 9.708], [9.842, 2.964, 4.437], [9.052, 10.064, 11.403], [4.088, 8.763, 7.388], [6.112, 6.114, 5.231], [8.672, 7.685, 10.208], [0.95, 5.796, 7.539], [10.719, 5.241, 2.77], [11.062, 9.715, 9.422], [10.036, 9.121, 4.842], [9.314, 1.651, 6.728], [4.453, 1.619, 4.604], [9.019, 9.655, 7.603], [4.789, 10.817, 5.816], [6.858, 9.622, 10.07], [2.31, 4.047, 6.19], [7.321, 8.44, 0.848], [0.853, 6.454, 0.918], [3.642, 8.591, 4.778], [1.861, 6.378, 5.024], [5.881, 1.822, 1.515], [7.254, 3.244, 11.199], [10.9, 7.712, 7.076], [3.026, 1.605, 6.93], [11.58, 0.036, 11.469], [3.387, 3.537, 8.599], [1.879, 11.525, 4.736], [6.143, 8.685, 5.834], [6.903, 1.965, 5.742], [6.125, 0.791, 10.537], [11.24, 10.82, 7.006], [8.049, 5.217, 9.728], [8.28, 7.273, 6.254], [8.197, 5.174, 4.008], [6.731, 10.878, 1.631], [3.619, 8.39, 9.663], [6.019, 5.908, 2.587], [9.55, 0.273, 8.845], [11.147, 2.447, 8.651], [6.094, 6.913, 7.76], [4.401, 3.185, 10.936], [1.238, 8.464, 3.069], [8.452, 2.643, 8.911], [6.052, 3.676, 8.959], [10.386, 5.314, 6.075], [7.927, 9.293, 3.357], [2.105, 8.859, 0.22], [5.459, 8.757, 2.658], [3.208, 6.985, 3.038], [2.463, 10.683, 7.096], [4.325, 7.38, 0.426], [7.843, 1.56, 3.337], [10.305, 5.954, 8.86], [4.736, 10.92, 8.875], [2.089, 10.557, 9.749], [8.839, 0.93, 0.853], [1.31, 8.734, 5.427], [4.434, 10.037, 11.574], [11.328, 9.17, 0.677], [9.916, 5.816, 11.564], [5.935, 3.767, 4.034], [0.23, 3.713, 0.483], [8.704, 11.33, 4.98]], "Si": [[3.641, 8.624, 11.303], [9.75, 1.855, 8.278], [2.101, 5.64, 6.417], [2.247, 7.806, 4.26], [9.299, 6.17, 10.122], [3.389, 3.169, 7.001], [4.603, 9.21, 5.867], [6.591, 5.235, 3.936], [7.536, 3.712, 9.661], [8.007, 8.897, 11.03], [10.278, 10.531, 8.26], [6.677, 7.203, 6.263], [5.567, 2.679, 5.149], [10.958, 6.106, 7.378], [9.164, 10.175, 3.941], [6.866, 9.343, 2.141], [4.594, 4.077, 9.548]], "Ti": [[4.417, 6.978, 8.41], [1.069, 10.369, 5.925], [3.394, 0.466, 5.555], [8.645, 1.661, 4.996], [10.022, 11.139, 0.87], [0.618, 10.066, 10.783], [9.917, 4.729, 4.329], [4.736, 7.148, 2.213]]}}, "run_times": ["melt and quench on the learned potential PET-MAD-S 1.6 (with VASP's single points, to correct its pressure), 6 runs (100 atoms): 7,381 to 8,745 s each on 4 vCPUs (AMD EPYC).", "r²SCAN+rVV10 relaxation in VASP, 6 runs (100 atoms): 1,038 to 4,173 s each on 16 vCPUs (AMD EPYC, Intel Xeon).", "r²SCAN response to a field in VASP, 4 runs (100 atoms): 1,150 to 3,427 s each on 16 vCPUs (AMD EPYC, Intel Xeon).", "r²SCAN+rVV10 force constants in VASP, 4 runs (100 atoms): 980 to 1,904 s each on 16 vCPUs (AMD EPYC, Intel Xeon).", "r²SCAN+rVV10 elastic constants in VASP, 5 runs (100 atoms): 1,696 to 2,998 s each on 16 vCPUs (AMD EPYC, Intel Xeon).", "HSE06 levels in VASP, 4 runs (100 atoms): 213 to 247 s each on 16 vCPUs (AMD EPYC, Intel Xeon).", "r²SCAN optical spectrum in VASP, 4 runs (100 atoms): 583 to 1,034 s each on 16 vCPUs (AMD EPYC, Intel Xeon).", "r²SCAN response to a field in VASP (again, by damped steps, as the Born charges had missed their sum rule), 3 runs (100 atoms): 2,208 to 2,830 s each on 16 vCPUs (AMD EPYC, Intel Xeon).", "r²SCAN+rVV10 elastic constants in VASP, with no result: 2,556 s on 16 vCPUs (Intel Xeon)."]}